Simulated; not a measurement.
{"formula": "Rb2NpIr3O12", "space_group": "R-3m", "property": "magnetic ground state among collinear orders", "method": {"name": "r²SCAN", "program": "dft", "known_error": "On compounds of Ce, Yb and the actinides in our tests, it told rightly whether a magnet has a net moment or is an antiferromagnet in 29 of 41, and gave moments to 30 of 43 that have no magnetic order."}, "notes": ["The moments are spins alone, and a site's is that within a sphere whose radius is about 0.4 of its atom's shortest bond. That holds only a third to three quarters of a 4d or 5d ion's spin.", "A label such as O1 counts that element's sites, in the structure's order.", "The values with spin–orbit coupling rest on a further run, with no atom moved and the spins started along c. All the others leave it out. A small change in an actinide's spin doesn't show that the coupling matters little.", "The polarisation is averaged over about 0.1 eV.", "A partly filled 5f shell has several states in r²SCAN, and a calculation can end in one that is up to 0.1 eV per atom above the lowest, with another gap and another ranking of the magnetic orders.", "The moments on neptunium are the spins alone, without the orbital moment, which opposes the spin and is usually as large or larger. The real moments on neptunium, and their order, may be quite different, or they may vanish.", "r²SCAN puts the filled 5f levels of neptunium too high and the empty ones too low, which can close a gap, and then makes its magnetic order and spin polarisation unreliable.", "Without a U, r²SCAN can turn an insulating oxide or halide with moments into a metal.", "The magnetic orders were compared without spin–orbit coupling, which is strong on Ir, and can change which is lowest.", "r²SCAN can give a metal moments that are too large, or that the real one lacks, and can choose the wrong order."], "caution": "Some of these results are doubtful; see the notes after them.", "values": {"magnetic_order": "ferrimagnetic", "kind_of_order_is_decided_in_this_method": false, "net_moment_μB_per_formula_unit": 0.49, "magnetisation_T": 0.021, "site_moments_μB": {"Np": -1.03, "Ir": [0.49, -0.36], "O1": [0.13, 0.05], "O2": [0.08, 0.01]}, "spin_polarisation_at_fermi_level_percent": 10, "with_spin_orbit": {"sizes_of_spin_moments_μB": {"Np": 0.93, "Ir": 0.32}, "net_spin_moment_μB_per_formula_unit": 0.23}, "without_it_on_the_same_k_points": {"sizes_of_spin_moments_μB": {"Np": 1.04, "Ir": 0.45}, "net_spin_moment_μB_per_formula_unit": 0.21}, "list_of_orders": [{"order": "the ground state's order (spins opposed in 2/3 of the Ir–Ir pairs at 3.57 Å, 2/3 of the Ir–Np pairs at 3.71 Å and 2/3 of the Ir–Ir pairs at 6.19 Å)", "energy_meV_per_magnetic_atom": -50}, {"order": "parallel spins on Np and Ir with the smaller Ir opposed", "energy_meV_per_magnetic_atom": -44}, {"order": "parallel spins on Np with Ir opposed (0.3 μB on Ir)", "energy_meV_per_magnetic_atom": -16.6}, {"order": "parallel spins (0.3 μB on Ir)", "energy_meV_per_magnetic_atom": 0}, {"order": "spins opposed in all of the Ir–Ir pairs at 3.57 Å, half of the Ir–Np pairs at 3.71 Å and none of the Ir–Ir pairs at 6.19 Å (0.4 μB on only 2/3 of the Ir)", "energy_meV_per_magnetic_atom": 18.9}]}, "structure": {"cell": {"a": 7.148, "c": 18.499}, "sites": [["Rb", "6c", 0, 0, 0.3844], ["Np", "3a", 0, 0, 0], ["Ir", "9d", 0.5, 0, 0.5], ["O", "18h", 0.1309, 0.8691, 0.182], ["O", "18h", 0.1371, 0.8629, 0.9372]], "relaxed_in": "r²SCAN", "starting_structure": "a calculated one from the Alexandria database"}, "ground_state": {"method": "r²SCAN", "program": "dft", "energy_above_hull_meV_per_atom": 22}, "notes_on_the_results": {"notes": ["By their coarse meshes of k-points, the list's energies can be several meV off.", "The magnetic order is undecided, since the orders that were compared may have ended in different structures or states. The values are for the one that ends lowest.", "This is the lowest state found from 13 collinear starts. The list's distances and energies, per Np, are from rougher runs with fewer k-points, on the structure relaxed from parallel spins. With the two compared states relaxed and with the full k-points, this state lies 49 meV per Np below the state that is the list's zero. The list leaves out further states, from −1.7 up.", "In its magnetic order, a distortion strains the crystal by up to 0.3% and shifts atoms by up to 0.04 Å, which is averaged out in the structure that is given.", "The spins lie far apart for so large a coupling. So the final difference probably comes from a distortion or a state that only one of the orders reached.", "Spin–orbit coupling takes the ground state's density of states at the Fermi level from 0.26 to 0.40 per eV per atom."]}}